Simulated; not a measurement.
{"material": "Nb₃Rh on CdZnTe₂(001)", "family": "metallic compounds on III–V and II–VI semiconductors", "design": {"semiconductor": "CdZnTe2", "face": "(001)", "contact": "Nb3Rh"}, "name": "Nb₃Rh on CdZnTe₂(001)", "semiconductor": "CdZnTe2", "semiconductor_face": "(001)", "contact": "Nb3Rh", "contact_structure": "relaxed from COD 1538197", "contact_space_group": "Pm-3n", "spin": "none, so any magnetic order is left out", "terminating_element": null, "segregated_element": null, "method": "Periodic cells of alternating semiconductor and contact, each with two interfaces and its own orientation of the contact, which takes the strain. The learned potential PET-MAD chose each cell's endings and arrangement. Our DFT code then relaxed all but the semiconductor's middle in r²SCAN (PAW, 480 eV). A barrier joins r²SCAN's Fermi level to the bulk's HSE06 band edges through the electrostatic potential in that middle, with spin–orbit coupling in the valence edge. It and the interface energy are means of the cell's two interfaces. The interface energy is against the bulk semiconductor and the strained contact, whose strain energy is the learned potential's, at the chemical potentials given, which are in the middle of any range that is left free, and against the pure element for any added atoms. That with no reservoir has each cell at the potentials that favour it least, of those that the two crystals allow with the difference between the two mixed elements held as given. A relaxation has settled once its forces are under 0.12 eV/Å and the next step promises under 0.03 eV, or once they are under 0.35 eV/Å and two steps have gained under 0.03 eV.", "check_against_measurements": {"summary": "This method failed its comparison with measurements on such contacts. Against 47 published barriers of cleanly laid contacts on III–V crystals, nearly all pure metals and two on an antimony-covered face, it was 0.30 eV off (root mean square), and 0.19 eV too low on average. The difference between two contacts on one crystal was 0.22 eV off, which is worse than the 0.17 eV of predicting none, though the difference between two semiconductors under one metal did beat that. These compounds, the ordered alloys and interface energies are unchecked. So these values are this method's, and aren't known to be a real contact's.", "properties": {}}, "notes": ["every interface is clean and at 0 K; the search lets the outer 3 to 4 Å of each crystal mix, which for a reactive metal can take up most or all of the contact, as that may be only 11 Å thick", "the search is short and can miss the lowest arrangement, and the barriers have no image lowering or band bending", "the k-mesh is shifted to leave out the zone's centre, so states at a band's very edge aren't sampled; a negative barrier means that the Fermi level lies in the band, and its size is rough", "VASP supplied the band edges' small steps from the k-mesh to the true extrema, and the spin–orbit shift", "the two mixed elements' chemical potentials differ as the energies of formation of CdTe and ZnTe do, or as nearly as the contact allows", "CdZnTe₂ is an ordered crystal, which stands for the alloy with equal parts", "a parent compound's calculated gap is 0.2 to 0.4 eV too narrow, so this crystal's is probably narrower than the real alloy's", "the comparison with measurements above has no II–VI crystal; in a separate one, electron barriers on ZnS, ZnTe and CdTe were nearly 0.4 eV too low"], "caution": "Some of these results are doubtful; see the notes after them.", "electron_barrier_eV": 0.9, "hole_barrier_eV": 0.57, "hse06_band_gap_eV": 1.48, "interface_energy_J_per_m2": 0.88, "interface_energy_with_no_reservoir_J_per_m2": 1.31, "values_are": "means over the cells", "cells_without_a_result": 0, "barrier_standard_error_eV": 0.14, "barrier_standard_error_is": "from the difference between a cell's two interfaces", "chemical_potentials_against_the_elements_eV": {"Cd": -0.56, "Zn": -0.56, "Te": -0.56, "Nb": -0.21, "Rh": -0.63}, "cells": [{"contact_face": "(110)", "contact_strains_percent": [6.3, 0.2], "area_angstrom2": 119.8, "formula": "Cd24Nb66Rh26Te54Zn24", "electron_barrier_eV": 0.79, "hole_barrier_eV": 0.69, "interface_energy_J_per_m2": 0.7, "k_mesh": [4, 2, 1], "largest_force_eV_per_angstrom": 0.047, "relaxation_settled": true, "thickest_mixed_layer_angstrom": 0.8, "contact_atoms": 92, "contact_atoms_over_3.6_angstrom_from_the_semiconductors": 54, "structure_from_the_learned_potential": {"lattice_angstrom": [[8.936, 0.0, 0.0], [0.0, 13.403, 0.0], [4.303, 4.048, 40.027]], "species": ["Nb", "Nb", "Nb", "Nb", "Nb", "Nb", "Rh", "Rh", "Rh", "Rh", "Rh", "Rh", "Nb", "Nb", "Nb", "Nb", "Nb", "Nb", "Nb", "Nb", "Nb", "Nb", "Nb", "Nb", "Te", "Te", "Te", "Te", "Te", "Te", "Rh", "Cd", "Cd", "Cd", "Cd", "Cd", "Cd", "Te", "Te", "Te", "Te", "Te", "Te", "Zn", "Zn", "Zn", "Zn", "Zn", "Zn", "Te", "Te", "Te", "Te", "Te", "Te", "Cd", "Cd", "Cd", "Cd", "Cd", "Cd", "Te", "Te", "Te", "Te", "Te", "Te", "Zn", "Zn", "Zn", "Zn", "Zn", "Zn", "Te", "Te", "Te", "Te", "Te", "Te", "Cd", "Cd", "Cd", "Cd", "Cd", "Cd", "Te", "Te", "Te", "Te", "Te", "Te", "Zn", "Zn", "Zn", "Zn", "Zn", "Zn", "Te", "Te", "Te", "Te", "Te", "Te", "Cd", "Cd", "Cd", "Cd", "Cd", "Cd", "Te", "Te", "Te", "Te", "Te", "Te", "Zn", "Zn", "Zn", "Zn", "Te", "Zn", "Zn", "Te", "Te", "Te", "Te", "Te", "Rh", "Rh", "Rh", "Rh", "Rh", "Rh", "Rh", "Nb", "Nb", "Nb", "Nb", "Nb", "Nb", "Nb", "Nb", "Nb", "Nb", "Nb", "Nb", "Nb", "Nb", "Nb", "Nb", "Nb", "Nb", "Rh", "Rh", "Rh", "Rh", "Rh", "Rh", "Nb", "Nb", "Nb", "Nb", "Nb", "Nb", "Nb", "Nb", "Nb", "Nb", "Nb", "Nb", "Nb", "Nb", "Nb", "Nb", "Nb", "Nb", "Rh", "Rh", "Rh", "Rh", "Rh", "Rh", "Nb", "Nb", "Nb", "Nb", "Nb", "Nb", "Nb", "Nb", "Nb", "Nb", "Nb", "Nb"], "cartesian_positions_angstrom": [[8.585, 10.622, -16.334], [5.509, 11.697, -16.315], [8.477, 7.218, -16.309], [5.601, 1.678, -16.298], [2.587, 6.139, -16.287], [2.548, 2.771, -16.277], [6.24, 8.872, -15.523], [3.335, 0.036, -15.492], [0.338, 4.45, -15.486], [7.843, 0.037, -15.486], [4.794, 4.43, -15.482], [1.843, 8.892, -15.442], [3.982, 10.696, -14.424], [1.143, 11.664, -14.418], [4.036, 7.122, -14.411], [7.061, 6.139, -14.403], [6.975, 2.767, -14.377], [1.157, 1.736, -14.358], [7.031, 11.163, -13.931], [8.454, 8.933, -13.822], [5.642, 0.02, -13.738], [1.047, 6.715, -13.751], [4.083, 2.227, -13.721], [2.552, 4.471, -13.675], [5.7, 8.824, -12.848], [8.811, 4.197, -12.838], [5.207, 4.763, -12.81], [8.375, 0.117, -12.797], [3.038, 13.093, -12.786], [2.105, 9.262, -12.705], [8.906, 10.904, -12.057], [7.759, 7.004, -11.479], [6.254, 1.936, -11.308], [6.102, 11.636, -11.235], [2.21, 2.586, -11.205], [2.615, 6.306, -11.153], [2.142, 11.45, -10.416], [8.781, 2.231, -9.498], [4.836, 6.685, -9.447], [4.334, 2.263, -9.261], [8.564, 11.148, -9.274], [0.349, 6.675, -9.23], [4.471, 11.147, -9.069], [-0.014, 0.102, -7.891], [8.918, 4.377, -7.872], [8.937, 8.903, -7.821], [4.465, 13.484, -7.761], [4.489, 4.566, -7.866], [4.47, 8.718, -7.82], [6.702, 0.0, -6.376], [6.702, 4.468, -6.376], [6.702, 8.936, -6.376], [2.234, 13.403, -6.376], [2.234, 4.468, -6.376], [2.234, 8.936, -6.376], [6.702, 11.169, -4.653], [6.702, 2.234, -4.653], [6.702, 6.702, -4.653], [2.234, 11.169, -4.653], [2.234, 2.234, -4.653], [2.234, 6.702, -4.653], [0.0, 11.169, -2.929], [8.936, 2.234, -2.929], [0.0, 6.702, -2.929], [4.468, 11.169, -2.929], [4.468, 2.234, -2.929], [4.468, 6.702, -2.929], [0.0, 0.0, -1.464], [8.936, 4.468, -1.464], [8.936, 8.936, -1.464], [4.468, 13.403, -1.464], [4.468, 4.468, -1.464], [4.468, 8.936, -1.464], [6.702, 0.0, 0.0], [6.702, 4.468, 0.0], [6.702, 8.936, 0.0], [2.234, 13.403, 0.0], [2.234, 4.468, 0.0], [2.234, 8.936, 0.0], [6.702, 11.169, 1.724], [6.702, 2.234, 1.724], [6.702, 6.702, 1.724], [2.234, 11.169, 1.724], [2.234, 2.234, 1.724], [2.234, 6.702, 1.724], [0.0, 11.169, 3.447], [8.936, 2.234, 3.447], [0.0, 6.702, 3.447], [4.468, 11.169, 3.447], [4.468, 2.234, 3.447], [4.468, 6.702, 3.447], [0.0, 0.0, 4.912], [8.936, 4.468, 4.912], [8.936, 8.936, 4.912], [4.468, 13.403, 4.912], [4.468, 4.468, 4.912], [4.468, 8.936, 4.912], [6.702, 0.0, 6.376], [6.702, 4.468, 6.376], [6.702, 8.936, 6.376], [2.234, 13.403, 6.376], [2.234, 4.468, 6.376], [2.234, 8.936, 6.376], [6.538, 11.159, 8.094], [6.866, 2.24, 8.042], [6.704, 6.693, 8.11], [2.303, 11.182, 8.128], [2.14, 2.202, 8.134], [2.295, 6.679, 8.091], [4.478, 7.08, 9.782], [8.875, 11.155, 9.701], [8.908, 2.264, 9.902], [4.565, 2.264, 9.729], [8.965, 6.546, 9.91], [4.473, 11.519, 10.025], [4.491, 4.674, 10.493], [8.06, 0.026, 10.985], [0.033, 8.92, 10.99], [5.205, 0.312, 11.635], [6.685, 8.566, 12.503], [5.225, 11.089, 12.572], [8.654, 5.893, 12.554], [2.423, 1.879, 12.634], [1.9, 8.685, 13.093], [6.861, 2.914, 13.125], [4.036, 5.283, 13.215], [0.508, 12.171, 13.25], [7.064, 0.152, 13.313], [4.684, 1.528, 14.24], [6.332, 6.378, 14.223], [7.413, 10.734, 14.243], [1.684, 6.236, 14.28], [3.226, 10.8, 14.294], [0.204, 1.905, 14.324], [8.465, 7.909, 14.783], [2.481, 3.578, 14.866], [2.384, 0.112, 14.886], [5.22, 9.141, 14.896], [5.386, 12.482, 14.93], [8.391, 4.53, 14.956], [5.408, 4.053, 15.688], [0.885, 10.707, 15.805], [6.886, 1.78, 15.854], [8.359, 12.952, 15.863], [3.933, 6.316, 15.91], [2.387, 8.496, 15.958], [6.932, 6.852, 16.69], [6.825, 10.129, 16.696], [0.968, 2.364, 16.727], [3.866, 1.265, 16.722], [0.931, 5.692, 16.735], [3.865, 11.34, 16.752], [0.169, 8.499, 17.565], [3.188, 4.047, 17.564], [6.125, 12.956, 17.572], [4.646, 8.514, 17.596], [7.635, 4.044, 17.561], [1.65, 12.957, 17.574], [2.414, 10.189, 18.5], [5.428, 5.699, 18.44], [8.386, 1.251, 18.49], [2.384, 6.802, 18.509], [5.383, 2.382, 18.444], [8.332, 11.265, 18.461], [0.926, 4.028, 19.355], [3.898, 12.982, 19.366], [6.869, 8.498, 19.346], [8.36, 6.262, 19.38], [2.418, 1.803, 19.377], [5.38, 10.742, 19.391], [0.892, 9.061, 20.22], [3.901, 4.597, 20.224], [6.855, 0.124, 20.22], [3.928, 7.936, 20.23], [6.888, 3.479, 20.227], [0.926, 12.41, 20.224], [6.13, 6.268, 21.106], [0.167, 1.796, 21.105], [3.136, 10.725, 21.113], [1.681, 6.279, 21.112], [4.656, 1.818, 21.093], [7.625, 10.735, 21.103], [8.378, 7.939, 22.016], [2.448, 3.493, 22.022], [5.407, 12.421, 22.03], [8.352, 4.591, 22.018], [2.363, 0.109, 22.017], [5.362, 9.06, 22.018], [6.88, 1.807, 22.897], [0.888, 10.714, 22.899], [3.912, 6.28, 22.916], [5.409, 4.056, 22.932], [8.336, 12.955, 22.928], [2.4, 8.494, 22.932]]}, "structure_relaxed_in_r2scan": {"lattice_angstrom": [[8.936, 0.0, 0.0], [0.0, 13.403, 0.0], [4.271, 4.051, 40.108]], "species": ["Nb", "Nb", "Nb", "Nb", "Nb", "Nb", "Rh", "Rh", "Rh", "Rh", "Rh", "Rh", "Nb", "Nb", "Nb", "Nb", "Nb", "Nb", "Nb", "Nb", "Nb", "Nb", "Nb", "Nb", "Te", "Te", "Te", "Te", "Te", "Te", "Rh", "Cd", "Cd", "Cd", "Cd", "Cd", "Cd", "Te", "Te", "Te", "Te", "Te", "Te", "Zn", "Zn", "Zn", "Zn", "Zn", "Zn", "Te", "Te", "Te", "Te", "Te", "Te", "Cd", "Cd", "Cd", "Cd", "Cd", "Cd", "Te", "Te", "Te", "Te", "Te", "Te", "Zn", "Zn", "Zn", "Zn", "Zn", "Zn", "Te", "Te", "Te", "Te", "Te", "Te", "Cd", "Cd", "Cd", "Cd", "Cd", "Cd", "Te", "Te", "Te", "Te", "Te", "Te", "Zn", "Zn", "Zn", "Zn", "Zn", "Zn", "Te", "Te", "Te", "Te", "Te", "Te", "Cd", "Cd", "Cd", "Cd", "Cd", "Cd", "Te", "Te", "Te", "Te", "Te", "Te", "Zn", "Zn", "Zn", "Zn", "Te", "Zn", "Zn", "Te", "Te", "Te", "Te", "Te", "Rh", "Rh", "Rh", "Rh", "Rh", "Rh", "Rh", "Nb", "Nb", "Nb", "Nb", "Nb", "Nb", "Nb", "Nb", "Nb", "Nb", "Nb", "Nb", "Nb", "Nb", "Nb", "Nb", "Nb", "Nb", "Rh", "Rh", "Rh", "Rh", "Rh", "Rh", "Nb", "Nb", "Nb", "Nb", "Nb", "Nb", "Nb", "Nb", "Nb", "Nb", "Nb", "Nb", "Nb", "Nb", "Nb", "Nb", "Nb", "Nb", "Rh", "Rh", "Rh", "Rh", "Rh", "Rh", "Nb", "Nb", "Nb", "Nb", "Nb", "Nb", "Nb", "Nb", "Nb", "Nb", "Nb", "Nb"], "cartesian_positions_angstrom": [[8.587, 10.608, -16.352], [5.56, 11.701, -16.298], [8.52, 7.243, -16.304], [5.633, 1.673, -16.316], [2.619, 6.135, -16.293], [2.579, 2.781, -16.303], [6.271, 8.868, -15.549], [3.37, 0.082, -15.556], [0.372, 4.462, -15.549], [7.884, 0.004, -15.539], [4.809, 4.394, -15.508], [1.882, 8.907, -15.481], [4.014, 10.694, -14.458], [1.152, 11.692, -14.495], [4.066, 7.15, -14.456], [7.1, 6.075, -14.526], [7.012, 2.719, -14.454], [1.17, 1.747, -14.436], [7.059, 11.184, -13.927], [8.495, 8.963, -13.874], [5.642, 0.029, -13.757], [1.13, 6.701, -13.81], [4.091, 2.249, -13.735], [2.588, 4.478, -13.688], [5.768, 8.851, -12.863], [8.842, 4.159, -12.9], [5.249, 4.805, -12.835], [8.398, 0.175, -12.845], [3.02, 13.095, -12.831], [2.148, 9.253, -12.713], [8.955, 10.931, -12.12], [7.989, 7.048, -11.624], [6.111, 1.817, -11.342], [6.072, 11.825, -11.25], [2.306, 2.69, -11.204], [2.536, 6.203, -11.137], [2.146, 11.48, -10.411], [8.808, 2.217, -9.538], [4.778, 6.673, -9.448], [4.353, 2.276, -9.194], [8.544, 11.146, -9.326], [0.268, 6.646, -9.206], [4.485, 11.142, -9.073], [-0.009, 0.105, -7.918], [8.909, 4.317, -7.874], [8.932, 8.9, -7.837], [4.465, 13.478, -7.753], [4.481, 4.597, -7.848], [4.457, 8.682, -7.821], [6.702, 0.0, -6.376], [6.702, 4.468, -6.376], [6.702, 8.936, -6.376], [2.234, 13.403, -6.376], [2.234, 4.468, -6.376], [2.234, 8.936, -6.376], [6.702, 11.169, -4.653], [6.702, 2.234, -4.653], [6.702, 6.702, -4.653], [2.234, 11.169, -4.653], [2.234, 2.234, -4.653], [2.234, 6.702, -4.653], [0.0, 11.169, -2.929], [8.936, 2.234, -2.929], [0.0, 6.702, -2.929], [4.468, 11.169, -2.929], [4.468, 2.234, -2.929], [4.468, 6.702, -2.929], [0.0, 0.0, -1.464], [8.936, 4.468, -1.464], [8.936, 8.936, -1.464], [4.468, 13.403, -1.464], [4.468, 4.468, -1.464], [4.468, 8.936, -1.464], [6.702, 0.0, 0.0], [6.702, 4.468, 0.0], [6.702, 8.936, 0.0], [2.234, 13.403, 0.0], [2.234, 4.468, 0.0], [2.234, 8.936, 0.0], [6.702, 11.169, 1.724], [6.702, 2.234, 1.724], [6.702, 6.702, 1.724], [2.234, 11.169, 1.724], [2.234, 2.234, 1.724], [2.234, 6.702, 1.724], [0.0, 11.169, 3.447], [8.936, 2.234, 3.447], [0.0, 6.702, 3.447], [4.468, 11.169, 3.447], [4.468, 2.234, 3.447], [4.468, 6.702, 3.447], [0.0, 0.0, 4.912], [8.936, 4.468, 4.912], [8.936, 8.936, 4.912], [4.468, 13.403, 4.912], [4.468, 4.468, 4.912], [4.468, 8.936, 4.912], [6.702, 0.0, 6.376], [6.702, 4.468, 6.376], [6.702, 8.936, 6.376], [2.234, 13.403, 6.376], [2.234, 4.468, 6.376], [2.234, 8.936, 6.376], [6.56, 11.158, 8.107], [6.862, 2.242, 8.041], [6.693, 6.696, 8.114], [2.313, 11.184, 8.136], [2.14, 2.197, 8.12], [2.296, 6.681, 8.089], [4.471, 7.085, 9.782], [8.894, 11.158, 9.713], [8.924, 2.259, 9.875], [4.563, 2.285, 9.718], [8.956, 6.531, 9.904], [4.491, 11.536, 10.02], [4.485, 4.686, 10.532], [8.04, 0.041, 10.974], [0.029, 8.905, 10.985], [5.25, 0.36, 11.584], [6.697, 8.589, 12.545], [5.172, 11.103, 12.582], [8.643, 5.917, 12.538], [2.433, 1.82, 12.632], [1.922, 8.651, 13.093], [6.929, 2.798, 13.086], [4.029, 5.249, 13.222], [0.483, 12.152, 13.256], [7.057, 0.122, 13.332], [4.695, 1.523, 14.213], [6.328, 6.386, 14.221], [7.376, 10.76, 14.252], [1.668, 6.21, 14.24], [3.18, 10.806, 14.3], [0.245, 1.894, 14.325], [8.487, 7.923, 14.744], [2.44, 3.568, 14.806], [2.412, 0.072, 14.867], [5.192, 9.174, 14.898], [5.41, 12.489, 14.965], [8.315, 4.547, 14.94], [5.365, 4.037, 15.682], [0.854, 10.695, 15.846], [6.893, 1.794, 15.847], [8.395, 12.974, 15.873], [3.946, 6.34, 15.878], [2.372, 8.494, 15.95], [6.928, 6.91, 16.685], [6.801, 10.15, 16.704], [0.978, 2.393, 16.722], [3.874, 1.257, 16.716], [0.91, 5.676, 16.705], [3.871, 11.353, 16.773], [0.157, 8.482, 17.585], [3.165, 4.064, 17.563], [6.113, 12.964, 17.597], [4.624, 8.526, 17.614], [7.635, 4.066, 17.56], [1.653, 12.965, 17.603], [2.396, 10.198, 18.5], [5.414, 5.717, 18.44], [8.372, 1.247, 18.487], [2.392, 6.799, 18.493], [5.393, 2.415, 18.437], [8.335, 11.28, 18.476], [0.919, 4.04, 19.376], [3.901, 12.992, 19.388], [6.857, 8.506, 19.371], [8.355, 6.264, 19.383], [2.413, 1.805, 19.375], [5.377, 10.753, 19.41], [0.897, 9.055, 20.24], [3.908, 4.598, 20.23], [6.879, 0.13, 20.256], [3.9, 7.938, 20.244], [6.871, 3.493, 20.247], [0.906, 12.415, 20.257], [6.12, 6.276, 21.137], [0.17, 1.822, 21.144], [3.127, 10.73, 21.159], [1.672, 6.279, 21.141], [4.653, 1.81, 21.125], [7.62, 10.727, 21.137], [8.352, 7.943, 22.03], [2.421, 3.486, 22.032], [5.391, 12.443, 22.068], [8.382, 4.592, 22.04], [2.377, 0.114, 22.025], [5.377, 9.078, 22.03], [6.889, 1.827, 22.934], [0.878, 10.707, 22.948], [3.906, 6.287, 22.95], [5.397, 4.065, 22.921], [8.346, 12.962, 22.942], [2.402, 8.501, 22.93]]}}, {"contact_face": "(100)", "contact_strains_percent": [-3.0, -3.0], "area_angstrom2": 99.8, "formula": "Cd20Nb78Rh28Te47Zn19", "electron_barrier_eV": 1.02, "hole_barrier_eV": 0.46, "interface_energy_J_per_m2": 1.06, "rough_electron_barriers_at_the_semiconductors_upper_and_lower_faces_from_the_field_in_its_middle_eV": [1.29, 0.74], "depth_of_the_deepest_atom_whose_bonding_differs_from_the_bulks_angstrom": 3.4, "k_mesh": [4, 4, 1], "largest_force_eV_per_angstrom": 0.092, "relaxation_settled": true, "thickest_mixed_layer_angstrom": 0.0, "contact_atoms": 106, "contact_atoms_over_3.6_angstrom_from_the_semiconductors": 76, "structure_from_the_learned_potential": {"lattice_angstrom": [[4.468, 8.936, 0.0], [-8.936, 4.468, 0.0], [2.155, 0.047, 45.114]], "species": ["Nb", "Nb", "Nb", "Nb", "Nb", "Rh", "Rh", "Nb", "Nb", "Rh", "Rh", "Nb", "Nb", "Nb", "Nb", "Nb", "Rh", "Rh", "Nb", "Nb", "Rh", "Nb", "Rh", "Nb", "Nb", "Nb", "Te", "Te", "Te", "Te", "Te", "Te", "Cd", "Cd", "Cd", "Cd", "Cd", "Te", "Te", "Te", "Te", "Te", "Zn", "Zn", "Zn", "Zn", "Zn", "Te", "Te", "Te", "Te", "Te", "Cd", "Cd", "Cd", "Cd", "Cd", "Te", "Te", "Te", "Te", "Te", "Zn", "Zn", "Zn", "Zn", "Zn", "Te", "Te", "Te", "Te", "Te", "Cd", "Cd", "Cd", "Cd", "Cd", "Te", "Te", "Te", "Te", "Te", "Zn", "Zn", "Zn", "Zn", "Zn", "Te", "Te", "Te", "Te", "Te", "Cd", "Cd", "Cd", "Cd", "Cd", "Te", "Te", "Te", "Te", "Te", "Zn", "Zn", "Zn", "Te", "Te", "Te", "Te", "Te", "Te", "Zn", "Nb", "Nb", "Nb", "Nb", "Nb", "Nb", "Nb", "Rh", "Nb", "Rh", "Rh", "Rh", "Nb", "Nb", "Nb", "Nb", "Rh", "Rh", "Rh", "Nb", "Rh", "Nb", "Nb", "Nb", "Nb", "Nb", "Nb", "Nb", "Nb", "Nb", "Nb", "Nb", "Nb", "Nb", "Nb", "Nb", "Nb", "Nb", "Nb", "Nb", "Rh", "Rh", "Rh", "Rh", "Nb", "Nb", "Nb", "Nb", "Rh", "Rh", "Rh", "Rh", "Nb", "Nb", "Nb", "Nb", "Nb", "Nb", "Nb", "Nb", "Nb", "Nb", "Nb", "Nb", "Nb", "Nb", "Nb", "Nb", "Nb", "Nb", "Nb", "Nb", "Rh", "Rh", "Rh", "Rh", "Nb", "Nb", "Nb", "Nb"], "cartesian_positions_angstrom": [[-7.377, 6.375, -17.034], [-6.268, 8.624, -17.003], [-4.047, 13.076, -16.988], [0.409, 10.855, -16.967], [-5.154, 10.847, -16.952], [2.133, 8.587, -16.968], [-2.35, 10.836, -16.933], [-0.675, 8.594, -16.862], [-2.951, 4.168, -16.861], [-4.593, 6.396, -16.898], [-0.088, 4.162, -16.904], [-1.804, 6.368, -16.814], [-1.144, 1.951, -15.724], [-3.424, 8.591, -15.506], [-5.726, 4.161, -15.482], [1.085, 6.35, -15.426], [-3.473, 2.994, -14.483], [-5.664, 9.732, -14.454], [1.256, 9.211, -14.487], [-6.062, 7.041, -14.453], [-8.156, 5.276, -14.479], [-3.485, 11.492, -14.433], [-1.073, 7.322, -14.328], [-1.152, 4.568, -14.344], [-1.212, 10.272, -14.317], [-3.609, 5.82, -14.187], [3.044, 7.535, -13.11], [-1.351, 1.976, -12.926], [1.258, 4.444, -12.827], [-4.027, 8.311, -12.763], [-6.17, 4.816, -12.648], [-0.272, 8.762, -12.146], [-3.41, 3.772, -11.715], [-1.841, 6.167, -11.586], [-2.392, 10.906, -11.42], [2.164, 6.436, -10.608], [-6.755, 6.817, -10.462], [-4.561, 2.392, -9.458], [-4.326, 11.12, -9.297], [-0.291, 2.219, -9.339], [-4.259, 6.728, -9.316], [-0.186, 6.58, -9.193], [-4.482, 4.509, -7.852], [-4.449, 8.905, -7.81], [0.02, 0.046, -7.852], [-0.008, 4.323, -7.784], [0.008, 9.005, -7.903], [-6.702, 4.468, -6.376], [2.234, 4.468, -6.376], [2.234, 8.936, -6.376], [-2.234, 4.468, -6.376], [-2.234, 8.936, -6.376], [-2.234, 11.169, -4.653], [-6.702, 6.702, -4.653], [2.234, 6.702, -4.653], [-2.234, 2.234, -4.653], [-2.234, 6.702, -4.653], [0.0, 11.169, -2.929], [-4.468, 6.702, -2.929], [-4.468, 11.169, -2.929], [0.0, 2.234, -2.929], [0.0, 6.702, -2.929], [-4.468, 4.468, -1.464], [-4.468, 8.936, -1.464], [0.0, 0.0, -1.464], [0.0, 4.468, -1.464], [0.0, 8.936, -1.464], [-6.702, 4.468, 0.0], [2.234, 4.468, 0.0], [2.234, 8.936, 0.0], [-2.234, 4.468, 0.0], [-2.234, 8.936, 0.0], [-2.234, 11.169, 1.724], [-6.702, 6.702, 1.724], [2.234, 6.702, 1.724], [-2.234, 2.234, 1.724], [-2.234, 6.702, 1.724], [0.0, 11.169, 3.447], [-4.468, 6.702, 3.447], [-4.468, 11.169, 3.447], [0.0, 2.234, 3.447], [0.0, 6.702, 3.447], [-4.468, 4.468, 4.912], [-4.468, 8.936, 4.912], [0.0, 0.0, 4.912], [0.0, 4.468, 4.912], [0.0, 8.936, 4.912], [-6.702, 4.468, 6.376], [2.234, 4.468, 6.376], [2.234, 8.936, 6.376], [-2.234, 4.468, 6.376], [-2.234, 8.936, 6.376], [-2.441, 11.175, 8.067], [-6.519, 6.69, 8.129], [2.182, 6.701, 8.152], [-2.156, 2.233, 8.049], [-2.198, 6.704, 8.185], [0.075, 2.432, 9.691], [-0.056, 11.155, 9.67], [-4.521, 11.002, 9.93], [0.01, 6.573, 9.966], [-4.388, 6.81, 9.991], [4.365, 8.99, 10.494], [-4.474, 4.463, 10.959], [0.282, 8.894, 10.943], [2.323, 9.798, 12.445], [1.791, 3.796, 12.501], [-6.63, 4.102, 12.707], [-2.891, 4.472, 13.416], [-1.507, 8.667, 13.503], [-5.538, 11.03, 13.617], [0.709, 1.783, 13.723], [0.907, 10.315, 14.959], [0.922, 4.7, 15.034], [-1.339, 11.391, 15.026], [-5.798, 8.05, 15.048], [-3.52, 6.964, 15.068], [3.136, 9.214, 15.13], [-1.249, 5.986, 15.138], [-5.84, 5.333, 15.135], [-3.566, 12.562, 15.158], [-3.587, 9.732, 15.155], [-1.269, 3.098, 15.225], [0.982, 7.493, 15.245], [-3.593, 4.158, 16.222], [-1.27, 8.695, 16.358], [-8.007, 6.426, 16.384], [-5.807, 10.84, 16.399], [-6.898, 8.644, 17.69], [-0.188, 10.892, 17.679], [-2.432, 6.414, 17.689], [-6.311, 4.172, 17.666], [-4.669, 13.114, 17.731], [-1.899, 1.968, 17.678], [-2.986, 10.876, 17.682], [-0.771, 4.194, 17.688], [-5.196, 6.407, 17.676], [-4.094, 8.648, 17.683], [1.478, 8.657, 17.707], [0.373, 6.418, 17.747], [-5.772, 10.883, 19.046], [-1.318, 8.636, 19.028], [-8.02, 6.403, 19.009], [-3.542, 4.193, 18.982], [-3.541, 12.557, 20.308], [0.918, 10.33, 20.309], [-5.781, 8.089, 20.303], [-1.315, 5.851, 20.324], [3.155, 9.208, 20.321], [-1.3, 11.44, 20.293], [0.925, 4.733, 20.317], [-3.54, 6.968, 20.316], [-3.542, 9.766, 20.317], [0.922, 7.535, 20.342], [-5.775, 5.298, 20.3], [-1.316, 3.066, 20.314], [-5.781, 10.884, 21.634], [-1.306, 8.645, 21.629], [-8.015, 6.413, 21.6], [-3.542, 4.179, 21.616], [-4.665, 13.119, 22.931], [-0.196, 10.884, 22.937], [-6.902, 8.652, 22.937], [-2.426, 6.416, 22.947], [-2.983, 10.88, 22.926], [1.478, 8.648, 22.957], [-5.22, 6.415, 22.921], [-0.752, 4.183, 22.951], [-6.333, 4.184, 22.922], [-1.87, 1.953, 22.946], [-4.1, 8.654, 22.931], [0.365, 6.42, 22.968], [-5.781, 10.878, 24.279], [-1.314, 8.647, 24.281], [-8.016, 6.413, 24.248], [-3.546, 4.181, 24.263], [-3.549, 12.544, 25.517], [0.92, 10.321, 25.566], [-5.778, 8.104, 25.52], [-1.313, 5.858, 25.602], [3.151, 9.188, 25.564], [-1.3, 11.439, 25.562], [0.929, 4.75, 25.606], [-3.535, 6.971, 25.548], [-3.544, 9.774, 25.561], [0.916, 7.534, 25.607], [-5.779, 5.301, 25.534], [-1.322, 3.08, 25.559], [-5.796, 10.893, 26.921], [-1.3, 8.647, 26.903], [-8.036, 6.422, 26.788], [-3.55, 4.186, 26.896]]}, "structure_relaxed_in_r2scan": {"lattice_angstrom": [[4.468, 8.936, 0.0], [-8.936, 4.468, 0.0], [2.208, -0.073, 45.145]], "species": ["Nb", "Nb", "Nb", "Nb", "Nb", "Rh", "Rh", "Nb", "Nb", "Rh", "Rh", "Nb", "Nb", "Nb", "Nb", "Nb", "Rh", "Rh", "Nb", "Nb", "Rh", "Nb", "Rh", "Nb", "Nb", "Nb", "Te", "Te", "Te", "Te", "Te", "Te", "Cd", "Cd", "Cd", "Cd", "Cd", "Te", "Te", "Te", "Te", "Te", "Zn", "Zn", "Zn", "Zn", "Zn", "Te", "Te", "Te", "Te", "Te", "Cd", "Cd", "Cd", "Cd", "Cd", "Te", "Te", "Te", "Te", "Te", "Zn", "Zn", "Zn", "Zn", "Zn", "Te", "Te", "Te", "Te", "Te", "Cd", "Cd", "Cd", "Cd", "Cd", "Te", "Te", "Te", "Te", "Te", "Zn", "Zn", "Zn", "Zn", "Zn", "Te", "Te", "Te", "Te", "Te", "Cd", "Cd", "Cd", "Cd", "Cd", "Te", "Te", "Te", "Te", "Te", "Zn", "Zn", "Zn", "Te", "Te", "Te", "Te", "Te", "Te", "Zn", "Nb", "Nb", "Nb", "Nb", "Nb", "Nb", "Nb", "Rh", "Nb", "Rh", "Rh", "Rh", "Nb", "Nb", "Nb", "Nb", "Rh", "Rh", "Rh", "Nb", "Rh", "Nb", "Nb", "Nb", "Nb", "Nb", "Nb", "Nb", "Nb", "Nb", "Nb", "Nb", "Nb", "Nb", "Nb", "Nb", "Nb", "Nb", "Nb", "Nb", "Rh", "Rh", "Rh", "Rh", "Nb", "Nb", "Nb", "Nb", "Rh", "Rh", "Rh", "Rh", "Nb", "Nb", "Nb", "Nb", "Nb", "Nb", "Nb", "Nb", "Nb", "Nb", "Nb", "Nb", "Nb", "Nb", "Nb", "Nb", "Nb", "Nb", "Nb", "Nb", "Rh", "Rh", "Rh", "Rh", "Nb", "Nb", "Nb", "Nb"], "cartesian_positions_angstrom": [[-7.423, 6.453, -16.997], [-6.337, 8.699, -16.942], [-4.099, 13.16, -16.973], [0.365, 10.921, -16.987], [-5.231, 10.936, -16.929], [2.073, 8.676, -16.969], [-2.399, 10.929, -16.927], [-0.732, 8.674, -16.84], [-2.985, 4.248, -16.916], [-4.626, 6.462, -16.857], [-0.157, 4.236, -16.911], [-1.841, 6.436, -16.804], [-1.202, 2.04, -15.759], [-3.475, 8.724, -15.532], [-5.706, 4.213, -15.544], [0.959, 6.396, -15.315], [-3.524, 3.007, -14.555], [-5.732, 9.769, -14.454], [1.199, 9.225, -14.48], [-5.997, 7.058, -14.439], [-8.106, 5.39, -14.511], [-3.541, 11.624, -14.465], [-1.193, 7.45, -14.287], [-1.244, 4.562, -14.31], [-1.275, 10.367, -14.301], [-3.611, 5.856, -14.164], [3.007, 7.511, -13.06], [-1.368, 1.94, -12.994], [1.247, 4.392, -12.81], [-3.96, 8.37, -12.793], [-6.153, 4.715, -12.714], [-0.278, 8.859, -12.143], [-3.292, 3.842, -11.707], [-1.714, 6.197, -11.671], [-2.386, 10.94, -11.348], [2.16, 6.376, -10.588], [-6.762, 6.806, -10.523], [-4.509, 2.414, -9.478], [-4.349, 11.112, -9.268], [-0.289, 2.207, -9.356], [-4.275, 6.727, -9.35], [-0.197, 6.588, -9.201], [-4.488, 4.531, -7.854], [-4.457, 8.866, -7.809], [0.019, 0.065, -7.841], [-0.003, 4.309, -7.79], [0.013, 9.011, -7.892], [-6.702, 4.468, -6.376], [2.234, 4.468, -6.376], [2.234, 8.936, -6.376], [-2.234, 4.468, -6.376], [-2.234, 8.936, -6.376], [-2.234, 11.169, -4.653], [-6.702, 6.702, -4.653], [2.234, 6.702, -4.653], [-2.234, 2.234, -4.653], [-2.234, 6.702, -4.653], [0.0, 11.169, -2.929], [-4.468, 6.702, -2.929], [-4.468, 11.169, -2.929], [0.0, 2.234, -2.929], [0.0, 6.702, -2.929], [-4.468, 4.468, -1.464], [-4.468, 8.936, -1.464], [0.0, 0.0, -1.464], [0.0, 4.468, -1.464], [0.0, 8.936, -1.464], [-6.702, 4.468, 0.0], [2.234, 4.468, 0.0], [2.234, 8.936, 0.0], [-2.234, 4.468, 0.0], [-2.234, 8.936, 0.0], [-2.234, 11.169, 1.724], [-6.702, 6.702, 1.724], [2.234, 6.702, 1.724], [-2.234, 2.234, 1.724], [-2.234, 6.702, 1.724], [0.0, 11.169, 3.447], [-4.468, 6.702, 3.447], [-4.468, 11.169, 3.447], [0.0, 2.234, 3.447], [0.0, 6.702, 3.447], [-4.468, 4.468, 4.912], [-4.468, 8.936, 4.912], [0.0, 0.0, 4.912], [0.0, 4.468, 4.912], [0.0, 8.936, 4.912], [-6.702, 4.468, 6.376], [2.234, 4.468, 6.376], [2.234, 8.936, 6.376], [-2.234, 4.468, 6.376], [-2.234, 8.936, 6.376], [-2.477, 11.175, 8.055], [-6.552, 6.689, 8.112], [2.182, 6.698, 8.149], [-2.191, 2.234, 8.034], [-2.179, 6.705, 8.187], [0.042, 2.469, 9.664], [-0.082, 11.214, 9.678], [-4.53, 11.023, 9.944], [0.031, 6.616, 9.994], [-4.404, 6.854, 9.948], [4.363, 9.021, 10.42], [-4.543, 4.532, 10.955], [0.468, 8.954, 10.862], [2.341, 9.979, 12.503], [1.807, 3.788, 12.51], [-6.733, 4.122, 12.759], [-3.157, 4.61, 13.548], [-1.448, 8.56, 13.646], [-5.566, 11.054, 13.728], [0.69, 1.803, 13.758], [0.86, 10.208, 14.99], [0.906, 4.634, 15.037], [-1.376, 11.331, 15.043], [-5.806, 8.024, 15.052], [-3.512, 6.993, 15.228], [3.12, 9.179, 15.174], [-1.266, 5.874, 15.202], [-5.716, 5.231, 15.184], [-3.552, 12.556, 15.222], [-3.592, 9.724, 15.331], [-1.295, 2.998, 15.383], [0.905, 7.444, 15.375], [-3.6, 4.015, 16.331], [-1.283, 8.663, 16.474], [-7.979, 6.377, 16.423], [-5.83, 10.788, 16.467], [-6.9, 8.592, 17.702], [-0.204, 10.838, 17.715], [-2.432, 6.355, 17.728], [-6.332, 4.122, 17.729], [-4.676, 13.067, 17.781], [-1.887, 1.898, 17.77], [-3.003, 10.837, 17.794], [-0.774, 4.136, 17.769], [-5.192, 6.352, 17.724], [-4.119, 8.597, 17.796], [1.487, 8.602, 17.798], [0.358, 6.352, 17.812], [-5.785, 10.841, 19.107], [-1.313, 8.589, 19.103], [-8.004, 6.366, 19.052], [-3.545, 4.135, 19.035], [-3.548, 12.514, 20.381], [0.915, 10.28, 20.372], [-5.784, 8.043, 20.373], [-1.317, 5.806, 20.381], [3.153, 9.168, 20.378], [-1.31, 11.394, 20.354], [0.923, 4.689, 20.369], [-3.555, 6.922, 20.368], [-3.55, 9.717, 20.396], [0.918, 7.482, 20.413], [-5.774, 5.249, 20.351], [-1.311, 3.021, 20.378], [-5.779, 10.842, 21.696], [-1.319, 8.594, 21.69], [-8.024, 6.363, 21.65], [-3.542, 4.136, 21.661], [-4.664, 13.069, 22.984], [-0.203, 10.841, 22.98], [-6.897, 8.605, 22.985], [-2.432, 6.37, 23.002], [-2.985, 10.836, 22.99], [1.472, 8.601, 23.005], [-5.215, 6.368, 22.975], [-0.759, 4.14, 22.998], [-6.334, 4.139, 22.975], [-1.875, 1.906, 22.992], [-4.107, 8.602, 22.993], [0.362, 6.373, 23.022], [-5.782, 10.84, 24.351], [-1.32, 8.608, 24.357], [-8.013, 6.378, 24.284], [-3.544, 4.138, 24.317], [-3.551, 12.496, 25.584], [0.919, 10.274, 25.607], [-5.772, 8.069, 25.605], [-1.31, 5.818, 25.644], [3.147, 9.147, 25.587], [-1.304, 11.401, 25.611], [0.929, 4.719, 25.625], [-3.535, 6.925, 25.615], [-3.559, 9.734, 25.625], [0.922, 7.488, 25.674], [-5.777, 5.254, 25.582], [-1.31, 3.026, 25.601], [-5.79, 10.855, 27.028], [-1.323, 8.613, 26.963], [-8.014, 6.374, 26.82], [-3.543, 4.143, 26.92]]}}], "notes_on_the_results": {"notes": ["in cells 1 and 2 the two interfaces together are rich in the semiconductor's anions, as the search could choose among a face's endings and add atoms; a real contact with fewer to draw on could have another barrier", "the search could add or remove atoms at the chemical potentials given, as if from a reservoir, and the interface energy includes what that gained; had the two crystals been their only source, with pure elements left over or the alloy's proportions shifted, the same cells would give 1.31 J/m², or less if those elements reacted in turn", "along (001) this ordered alloy is a stack of pure planes, and the search tried only three of each face's four endings, so which parent compound's layer meets the contact, and a surplus of up to a plane, may come from that limit or from only a slight preference"]}, "run_times": ["structure search with the learned potential PET-MAD, 2 runs (192 to 194 atoms): 911 to 976 s each on 16 vCPUs (AMD EPYC).", "r²SCAN relaxation in our DFT code, 2 runs (192 to 194 atoms): 392 to 415 s each on 60 vCPUs (AMD EPYC).", "r²SCAN single point in our DFT code (194 atoms): 677 s on 60 vCPUs (AMD EPYC).", "r²SCAN single point in our DFT code (192 atoms): 383 s on 60 vCPUs (AMD EPYC)."]}